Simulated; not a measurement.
{"formula": "YNpGe2O8", "space_group": "I-4m2", "property": "effective masses", "method": {"name": "r²SCAN without spin–orbit coupling or phonons, as the bare bands' conductivity masses, averaged over each edge's carriers at 300 K", "program": "The DFT code and BoltzTraP2 26.3.1"}, "notes": ["A carrier's mass is the harmonic mean over directions.", "The distance to the next band is the least at one k-point, among the states within 0.1 eV of the edge.", "A density-of-states mass is that of one band with both spins which would hold as many carriers.", "The moments are held in their order, which a real crystal may have lost at 300 K. Another order, even of nearly the same energy, can halve or double a heavy mass.", "In reality an actinide's 5f bands are much changed by spin–orbit coupling and by correlation, which are left out, so the figures for any edge that is made of them are only a rough guide.", "Coordinates of k are in the reciprocal axes of the conventional cell.", "The remaining notes are on the crystal's structure and ground state.", "A partly filled 5f shell has several states in r²SCAN, and a calculation can end in one that is up to 0.1 eV per atom above the lowest, with another gap and another ranking of the magnetic orders.", "The ground state's moments on neptunium are the spins alone, without the orbital moments that spin–orbit coupling brings. The real moments on neptunium, and their order, may be quite different, or they may vanish.", "r²SCAN puts the filled 5f levels of neptunium too high and the empty ones too low, so the real gap may be much wider than r²SCAN's, as it was by 1.5 to 2 eV in our tests of three dioxides.", "With spin–orbit coupling a gap in r²SCAN is usually too narrow, so it needn't be nearer the real one than the gap without.", "r²SCAN can choose the wrong magnetic order, or give one to a crystal that really has none."], "caution": "Some of these results are doubtful; see the notes after them.", "structure": {"cell": {"a": 6.97, "c": 6.401}, "sites": [["Y", "2a", 0, 0, 0], ["Np", "2c", 0, 0.5, 0.25], ["Ge", "2b", 0, 0, 0.5], ["Ge", "2d", 0, 0.5, 0.75], ["O", "8i", 0.1899, 0, 0.6799], ["O", "8i", 0.3172, 0, 0.0629]], "relaxed_in": "r²SCAN", "starting_structure": "a calculated one from the Alexandria database"}, "values": {"electron_mass_mₑ": 3.4, "electron_masses_by_direction_mₑ": {"in the ab plane": 2.6, "along c": 7.6}, "electron_density_of_states_mass_mₑ": 3.9, "effective_density_of_conduction_states_at_300_K_per_cm3": 1.9e+20, "conduction_bottom_at": "zone-boundary point k = (0.5, 0.5, 0)", "distance_to_the_next_conduction_band_of_its_spin_eV": 0.14, "distance_to_the_conduction_bottom_of_the_other_spin_eV": 1.04, "hole_mass_mₑ": 8.9, "hole_masses_by_direction_mₑ": {"in the ab plane": 6.3, "along c": 45}, "hole_density_of_states_mass_mₑ": 8.8, "effective_density_of_valence_states_at_300_K_per_cm3": 6.6e+20, "valence_top_at": "zone-boundary point k = (0.5, 0.5, 0.5)", "distance_to_the_next_valence_band_of_its_spin_eV": 0.0, "distance_to_the_valence_top_of_the_other_spin_eV": 0.73}, "ground_state": {"method": "r²SCAN", "program": "dft", "energy_above_hull_meV_per_atom": 52, "magnetic_order": "ferromagnetic", "kind_of_order_is_decided_in_this_method": false}, "notes_on_the_results": {"notes": ["HSE06 puts the valence top at Γ, so the holes' masses may differ from these.", "The gap of these bands, 0.71 eV, is well under HSE06's, 2.41, so their edges may be other states than the real ones, or have other shapes.", "The remaining notes are on the crystal's structure and ground state.", "The magnetic order is undecided, since the lowest states are too close to rank with confidence.", "The gap depends on the order: in r²SCAN and on the same k-points, another state, with opposed spins and no net moment, has a gap that is 0.23 eV wider."], "on_the_method": {"known_error": "We have no test on magnets or on bands as narrow as its electrons' and holes', whose masses depend strongly on the functional, and whose real carriers often hop as small polarons."}}, "run_times": {"this_property": ["r²SCAN single point with band energies, 5 runs (12 atoms, 256 k-points, spin-polarised): from 31 s to 70 s (both of those: bands at 320 k-points) on 16 vCPUs, summing to 4.4 min.", "BoltzTraP2, band interpolation and Boltzmann transport (12 atoms, 5 bands, 488 irreducible k-points): 8 s on 4 vCPUs (AMD EPYC).", "Together these used 71 vCPU-minutes."]}}